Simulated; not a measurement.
{"formula": "Cs2CuCl4", "space_group": "Pnma", "property": "sound speeds, the Debye temperature, and rough estimates of the thermal conductivity", "method": {"name": "Christoffel's equation for sound, starting from the crystal as relaxed in r²SCAN+D4", "program": "dft", "run_in": "r²SCAN+D4", "by_quantity": ["Debye temperature, longitudinal speed of sound, transverse speed of sound: r²SCAN+D4, from the elastic constants"], "in_general": "The elastic constants, from strained cells in the ground state's own method, give the speeds and the Debye temperature. Cahill's model gives the conductivity of a glass, and Slack's formula a rough one for the crystal, with no scattering calculated and the anharmonicity guessed from Poisson's ratio. In our test on 51 measured crystals, with r²SCAN's elastic constants, Slack's was typically off by a factor of 2.6, either way. The ground state's own program gives the stresses. Our own scripts fit the elastic constants to them, and apply the published formulas."}, "caution": "Some of these results are doubtful; see the notes after them.", "values": {"longitudinal_sound_speed_of_a_polycrystal_in_km/s": 2.53, "shear_sound_speed_of_a_polycrystal_in_km/s": 1.24, "Debye_mean_of_the_sound_speeds_in_km/s": 1.38, "highest_sound_speed_in_any_direction_in_km/s": 2.77, "lowest_sound_speed_in_any_direction_in_km/s": 0.79, "acoustic_impedance_of_a_polycrystal_in_MRayl": 8.7, "Debye_temperature_from_the_elastic_constants_in_K": 128, "least_lattice_thermal_conductivity_at_300_K_by_Cahill's_model_in_W/(m_K)": 0.27, "lattice_thermal_conductivity_at_300_K_by_Slack's_formula_in_W/(m_K)": 0.1}, "structure": {"cell": {"a": 9.764, "b": 7.571, "c": 12.291}, "sites": [["Cs", "4c", 0.0097, 0.25, 0.1717], ["Cs", "4c", 0.1328, 0.25, 0.6046], ["Cu", "4c", 0.2308, 0.25, 0.9182], ["Cl", "4c", 0.0051, 0.25, 0.8784], ["Cl", "4c", 0.3479, 0.25, 0.0757], ["Cl", "8d", 0.2087, 0.0155, 0.3576]], "relaxed_in": "r²SCAN+D4", "starting_structure": "a measured one from the Crystallography Open Database"}, "notes_on_the_results": {"notes": ["Sound, from the elastic constants by the DFT code's r²SCAN+D4: in a polycrystal 2.53 km/s lengthwise and 1.24 in shear, from a bulk modulus of 14.9 GPa, a shear modulus of 5.3 GPa and a density of 3.44 g/cm³. Its acoustic impedance is 8.7 MRayl.", "The three waves' speeds in km/s are 2.74, 1.39 and 1.13 along a; 2.77, 1.13 and 0.79 along b; 2.77, 1.39 and 0.79 along c. Over all directions they range from 0.79 to 2.77.", "Debye temperature: 128 K, from a mean speed of 1.38 km/s, which is over the single crystal's directions and weights the slowest waves most.", "Cahill's model gives 0.27 W/(m K) at 300 K for the conductivity that its lattice would have as a glass, which is roughly the least that it could have.", "Slack's formula gives 0.12 W/(m K) at 300 K, for 28 atoms in the primitive cell and a Grüneisen parameter of 2.05, which is only guessed from Poisson's ratio, 0.34. No scattering of phonons was calculated. That is under the value for a glass, so one of the two estimates has failed here.", "A scan of these strained cells with the program dftd4 found no sharp step in D4."]}, "run_times": {"this_calculation": ["r²SCAN+D4 relaxation in a fixed cell for the elastic constants, 7 runs (28 atoms, 72 k-points, spin-polarised): from 91 s to 4.0 min (both of those: 4 steps) on 16 vCPUs, summing to 18 min.", "r²SCAN+D4 single point for the elastic constants (28 atoms, 72 k-points, spin-polarised): 39 s on 16 vCPUs (AMD EPYC).", "dftd4, D4 dispersion coefficients under strain (28 atoms): 2 s on 4 vCPUs (AMD EPYC).", "Together these used 5.0 vCPU-hours."]}}